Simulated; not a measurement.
{"formula": "CuIn4", "space_group": "P4/mmm", "property": "plasma frequency and Fermi velocity", "method": {"name": "r²SCAN", "program": "The DFT code and BoltzTraP2 26.3.1", "known_error": "In our tests on 28 metals, its plasma frequencies missed the measured ones by 13% in the median and were mostly too high, most of all in the magnets Fe and FeSn, at 1.7 and 2.6 times the measured."}, "notes": ["BoltzTraP2 interpolated the bands from 396 irreducible k-points. The sums over the Fermi surface are at 300 K, without spin–orbit coupling. The plasma frequency is Drude's, unscreened. All electrons are taken to have one mean free path λ, which isn't calculated. Correlations that make electrons heavier are left out."], "values": {"plasma_frequency_eV": 7.71, "rms_fermi_velocity_1e5_m_per_s": 12.1, "resistivity_times_mean_free_path_1e-16_ohm_m2": 10.3, "lowest_plasma_frequency_eV": 7.68, "highest_plasma_frequency_eV": 7.77, "resistivity_times_mean_free_path_along_best_axis_1e-16_ohm_m2": 10.1, "resistivity_times_mean_free_path_along_worst_axis_1e-16_ohm_m2": 10.4}, "structure": {"cell": {"a": 4.412, "c": 6.129}, "sites": [["Cu", "1a", 0, 0, 0], ["In", "4i", 0, 0.5, 0.2592]], "relaxed_in": "r²SCAN", "starting_structure": "a calculated one from the Alexandria database"}, "ground_state": {"method": "r²SCAN", "program": "dft", "energy_above_hull_meV_per_atom": 34, "magnetic_order": "none"}, "notes_on_the_results": {"notes": ["The plasma frequency is 7.68 eV in the ab plane and 7.77 along c, with a root mean square of 7.71. On their own k-mesh, these sums have 0.37 states per eV and atom at the Fermi level.", "The resistivity times λ is 10.4 × 10⁻¹⁶ Ω m² in the ab plane and 10.1 along c, with a harmonic mean of 10.3.", "The remaining notes are on the crystal's structure and ground state.", "The crystal's relaxation began in space group P4/nbm with 10 atoms in the primitive cell, and ended within 0.03 Å of the higher symmetry of space group P4/mmm."]}, "run_times": {"this_property": ["r²SCAN single point with band energies, 4 runs (5 atoms, 392 k-points): from 17 s (bands at 75 k-points) to 25 s (bands at 320 k-points) on 4 vCPUs (Intel Xeon), summing to 84 s.", "r²SCAN single point with band energies (5 atoms, 392 k-points, bands at 396 k-points): 5 s on 16 vCPUs (AMD EPYC).", "BoltzTraP2, band interpolation and Boltzmann transport, 3 runs (5 atoms, 6 bands): from 12 s (396 irreducible k-points) to 17 s (168 irreducible k-points) on 4 vCPUs (AMD EPYC), summing to 43 s.", "Together these used 9.8 vCPU-minutes."]}}